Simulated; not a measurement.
{"formula": "Mg5CuAg6", "space_group": "Immm", "property": "orbital make-up of the electronic states", "method": {"name": "r²SCAN, with Löwdin's projections of the states", "program": "our DFT code", "known_error": "In our tests on 61 crystals, our DFT code and VASP agreed within 0.05 eV on a centre and 1 point on a share nine times in ten, but another choice of orbitals often changes a share by 10 to 60% of itself, and typically moves a centre by 0.1 eV, or by 0.3 for an early metal's d and 0.7 for a metal's p."}, "notes": ["Our DFT code projects the states on free atoms' orbitals, made orthogonal by Löwdin's method, and our own script averages over energy, so counts and shares are approximate.", "A shell's centre is the mean energy of the middle 80% of its filled states, over all its element's atoms, and its marks are the means around their 10% and 90% points. Its count includes its share of the bonds, so a formally empty shell has one too.", "Energies are from the Fermi level, and states are counted down to −12 eV. A shell may have gaps between its marks, so its centre is a mean and needn't be a level. Weight in a distant band can pull a mark far out, and the centre too.", "Densities of states are of both spins, and are converged to about 5%, except beside narrow peaks and in dips. Those at the Fermi level are averaged over about 0.1 eV, so beside a steep edge they take in its tail."], "caution": "Some of these results are doubtful; see the notes after them.", "structure": {"cell": {"a": 4.615, "b": 6.506, "c": 13.863}, "sites": [["Mg", "2a", 0, 0, 0], ["Mg", "4i", 0, 0, 0.3273], ["Mg", "4j", 0.5, 0, 0.166], ["Cu", "2d", 0.5, 0, 0.5], ["Ag", "4h", 0, 0.2323, 0.5], ["Ag", "8l", 0, 0.2602, 0.1587]], "relaxed_in": "r²SCAN", "starting_structure": "a calculated one from the Alexandria database"}, "values": {"filled_shells": {"Cu 3d": {"electrons_per_atom": 9.8, "centre_eV": -2.49, "lower_mark_eV": -3.7, "upper_mark_eV": -2.0}, "Ag 4d": {"electrons_per_atom": 9.9, "centre_eV": -5.33, "lower_mark_eV": -6.1, "upper_mark_eV": -4.4}}, "states_at_the_fermi_level_per_eV_per_atom": 0.28, "mean_states_per_eV_per_atom_in_ranges_from_the_fermi_level": {"−1.5 to 0 eV": 0.31, "−0.3 to 0 eV": 0.3, "0 to 0.3 eV": 0.25, "0 to 1.5 eV": 0.24}, "shares_at_the_fermi_level_percent": {"Ag 4d": 5, "Cu 3d": 2, "the rest": 92}, "states_at_the_fermi_level_per_eV_per_atom_of_its_element": {"Cu 3d": 0.079, "Ag 4d": 0.029}}, "ground_state": {"method": "r²SCAN", "program": "our DFT code", "energy_above_hull_meV_per_atom": 32, "magnetic_order": "none"}, "notes_on_the_results": {"notes": ["Within 1.5 eV of the Fermi level the density of states, per eV and atom and averaged over about 0.1 eV, is highest (0.33) at −0.55 eV. Within 1.5 eV of the Fermi level it is lowest (0.22) at +1.15 eV.", "The rest of the states lies in shells that aren't named, such as most elements' outer s, or in no orbital, as between the atoms. At the Fermi level it is so large that the named shells are a poor description. Most metals' empty p shells aren't projected on, so their neighbours' counts and shares take in part of that weight."]}, "run_times": {"this_property": ["Our DFT code, r²SCAN single point with density of states (12 atoms, 8×8×8 k-mesh, 15×15×15 k-mesh for the density of states): 61 s on 16 vCPUs (AMD EPYC)."]}}